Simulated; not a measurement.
{"formula": "La4SnBiSe2", "space_group": "P2/m", "property": "Mössbauer parameters", "of": {"nucleus": "119Sn"}, "method": {"name": "r²SCAN+rVV10", "program": "dft", "known_error": "In our tests its isomer shifts missed 27 measured ones by 0.12 mm/s on average, and its splittings were typically a quarter off, and too large for tin(II)."}, "notes": ["The parameters are for atoms at rest. Velocities are for the γ ray of 23.87 keV. The splitting has the sign of eQVzz, for the excited level's tabulated quadrupole moment Q of −132 mb (Stone, IAEA, INDC(NDS)-0833, 2021).", "The isomer shift is against CaSnO₃ or SnO₂, from the density at the nucleus by a straight line that is fitted to the measured shifts of 27 sites. How well it ranks similar crystals hasn't been tested.", "Spin–orbit coupling is left out, which can move the gradients at and beside Sn and Bi. In our tests it moved some heavy elements' by next to nothing, and Bi's in Bi₂Se₃ by over half."], "structure": {"cell": {"a": 7.708, "b": 4.519, "c": 7.834, "beta": 109.71}, "sites": [["La", "2m", 0.26, 0, 0.758], ["La", "2n", 0.2574, 0.5, 0.2485], ["Sn", "1a", 0, 0, 0], ["Bi", "1f", 0, 0.5, 0.5], ["Se", "1e", 0.5, 0.5, 0], ["Se", "1g", 0.5, 0, 0.5]], "relaxed_in": "r²SCAN+rVV10", "starting_structure": "a calculated one from the Alexandria database"}, "values": {"sites": {"Sn": {"isomer_shift_mm_per_s": 1.98, "quadrupole_splitting_mm_per_s": -0.09, "Vzz_1e21_V_per_m2": 1.14, "asymmetry": 0.05, "Vzz_axis": "at 59° to its shortest bond (to La)"}}}, "ground_state": {"method": "r²SCAN+rVV10", "program": "dft", "energy_above_hull_meV_per_atom": 24, "magnetic_order": "none"}, "notes_on_the_results": {"notes": ["By Löwdin's projections, Sn's valence shell holds 1.39 s and 3.22 p electrons, of which the p orbital along the axis of Vzz holds 1.09 electrons, and the two across it 1.07 each on average. These counts move charge from anions to cations, so they compare only between sites with like neighbours, and to about 0.03 electron. In our tests an imbalance of under 0.2 electron followed the gradient poorly. In a few test crystals an s electron was worth about +3.6 mm/s of shift, and a p electron −0.4."]}, "run_times": {"this_property": ["r²SCAN+rVV10 single point with electric field gradients, 2 runs (8 atoms): 27 s (686 k-points) and 49 s (1,458 k-points) on 16 vCPUs (AMD EPYC).", "r²SCAN+rVV10 single point (8 atoms, 336 k-points): 24 s on 16 vCPUs (AMD EPYC).", "Together these used 27 vCPU-minutes."]}}